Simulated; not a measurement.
{"material": "amorphous Nb₃₉La₃₇Ti₂₄ oxide", "nominal_atomic_percent": {"La": 12.29, "Nb": 12.96, "O": 66.78, "Ti": 7.97}, "how_its_cells_were_made": "The learned potential PET-MAD-S 1.6 cooled 6 melts of about 101 atoms (starting temperature 3800 to 4000 K) at 83 to 89 K/ps, with its pressure corrected to DFT's, to 45% of their starting temperature, and then to 300 K in a few ps. VASP, in r²SCAN+rVV10 without spin, then relaxed each glass's atoms and volume at 0 K. Springs kept the hot anions from pairing. So fast a quench leaves more disorder than a real glass has, and the composition may really crystallise or unmix.", "cell": "Number 3 of 6. One cell's values scatter about the glass's.", "atoms_in_the_cell": {"La": 13, "Nb": 13, "O": 68, "Ti": 8}, "structure": {"method": "A learned potential's quench, last relaxed in r²SCAN+rVV10 by our DFT code.", "cubic_cell_side_angstrom": 11.425, "positions_angstrom": {"La": [[5.14, 3.68, 1.35], [3.5, 7.54, 4.47], [4.68, 9.85, 1.6], [9.65, 4.54, 0.73], [7.4, 9.94, 10.1], [1.04, 10.82, 3.74], [0.77, 2.69, 5.67], [7.51, 5.07, 8.9], [3.71, 2.32, 9.57], [10.63, 6.58, 7.36], [6.74, 1.34, 6.55], [8.82, 8.6, 2.69], [10.41, 0.03, 8.21]], "Nb": [[7.28, 1.94, 10.09], [11.18, 5.39, 3.63], [4.02, 1.13, 3.89], [4.57, 4.29, 5.77], [1.26, 10.75, 11.11], [6.78, 7.04, 0.27], [1.81, 9.62, 6.91], [4.79, 7.58, 7.73], [1.18, 7.29, 1.69], [9.93, 0.51, 0.82], [4.6, 10.72, 8.23], [10.44, 8.6, 10.39], [9.3, 0.13, 4.51]], "O": [[5.23, 0.01, 4.95], [2.71, 10.54, 8.42], [5.62, 0.91, 2.32], [3.13, 5.09, 1.67], [3.06, 7.22, 8.84], [8.89, 11.32, 2.42], [2.86, 9.6, 11.26], [6.4, 4.91, 6.06], [0.34, 11.18, 1.37], [11.01, 5.18, 5.47], [5.34, 11.26, 9.89], [3.85, 3.89, 7.6], [8.16, 6.98, 4.31], [3.21, 11.29, 2.75], [0.49, 5.42, 1.38], [3.0, 4.74, 9.91], [0.88, 3.75, 3.46], [4.52, 1.04, 7.62], [2.11, 6.8, 11.36], [8.04, 0.59, 8.97], [5.96, 7.83, 6.09], [8.33, 6.61, 7.19], [9.68, 4.64, 2.98], [10.27, 9.96, 4.15], [3.64, 2.8, 3.01], [0.15, 2.22, 8.02], [2.86, 3.04, 0.27], [5.18, 8.99, 3.72], [0.29, 8.57, 0.64], [2.57, 8.37, 2.34], [9.85, 4.53, 8.39], [0.51, 9.7, 9.7], [4.73, 7.55, 0.28], [1.95, 9.19, 5.06], [3.66, 6.28, 6.61], [2.44, 1.12, 4.9], [3.88, 9.18, 6.72], [1.75, 6.18, 3.62], [7.36, 3.02, 1.85], [10.13, 2.2, 1.24], [7.94, 0.72, 0.23], [0.33, 3.94, 10.67], [7.64, 10.02, 4.6], [2.65, 3.99, 5.3], [0.78, 8.23, 7.45], [1.08, 4.93, 7.92], [4.41, 5.26, 4.08], [2.05, 0.77, 10.5], [6.68, 2.85, 8.48], [7.48, 7.46, 10.07], [6.22, 10.39, 7.15], [5.0, 8.78, 9.2], [10.39, 6.82, 9.99], [5.59, 2.35, 10.9], [8.45, 3.31, 10.43], [8.31, 6.65, 1.27], [5.08, 2.61, 5.21], [9.3, 9.46, 0.21], [0.66, 11.03, 6.54], [5.51, 6.11, 8.49], [6.78, 8.94, 1.01], [10.98, 7.27, 2.92], [6.34, 5.25, 11.32], [10.7, 0.34, 10.54], [9.0, 0.4, 6.35], [9.44, 9.32, 8.94], [7.79, 1.39, 4.16], [10.85, 1.17, 4.34]], "Ti": [[7.38, 1.33, 2.31], [7.29, 6.54, 5.74], [6.02, 9.75, 5.21], [3.37, 7.9, 10.61], [11.37, 3.78, 8.91], [2.63, 4.45, 3.4], [2.86, 5.36, 8.21], [2.01, 4.59, 0.15]]}}, "density": {"method": "The volume that VASP's r²SCAN+rVV10 gave after the learned potential's quench.", "known_error": "It was 4% from the measured density (root mean square) in 45 oxide glasses and dense films.", "g_per_cm3": 4.99}, "thermal_conductivity": {"method": "Calculated by the harmonic theory of Allen and Feldman, in r²SCAN+rVV10 without spin, by our plane-wave PAW DFT code. That relaxed the cell's atoms again at its volume, to 0.003 eV/Å, and found its force constants by perturbation theory, at 500 eV and Γ. They were interpolated to 4×4×4 wavevectors, with the long-ranged forces of the Born charges. A mode's diffusivity sums its couplings to the others by the heat flux, and we gave that sum's delta function a Gaussian's standard deviation of 0.99 meV, which is four spacings of the lower half of the modes. The modes have Bose–Einstein statistics, and the structure is frozen at every temperature. Anharmonicity, the long free paths of sound waves, any electrons' heat and a film's interfaces are left out.", "known_error": "It usually reads low, and it failed its check on films. For about 55 bulk oxide glasses at room temperature, it gave a median 0.8 of the measured value, and 0.65 to 1.1 for eight in ten. About a quarter of those were measured as diffusivities, which we multiplied by our own heat capacities. For 19 oxide and nitride films the median was 0.8 too, but that range was 0.5 to 1.6, and it predicted the changes between one laboratory's films no better than assuming none. In–Zn and In–Ga–Zn oxides read 0.45 to 0.75, and no oxide of Hf or Zr could be checked. Other temperatures are nearly unchecked, and the cold values can be much lower still, as Si₃N₄'s was at 100 K.", "cautions": ["Some of these results are doubtful; see the notes after them."], "at_300_k_w_per_m_k": 0.688, "along_x_y_and_z_at_300_k_w_per_m_k": [0.695, 0.665, 0.705], "by_temperature_w_per_m_k": {"100 K": 0.375, "150 K": 0.493, "200 K": 0.579, "250 K": 0.642, "300 K": 0.688, "400 K": 0.747, "500 K": 0.78, "600 K": 0.801}, "notes_on_the_results": {"cautions": ["In this cell, some interpolated modes away from Γ are imaginary, and are left out."]}}, "dielectric_response": {"method": "Perturbation theory in r²SCAN+rVV10 by our DFT code, on a shifted 2×2×2 mesh, with the ions' part from the harmonic modes at Γ. One soft mode can dominate that part in a cell.", "known_error": "These weren't themselves checked against measurements. In 356 oxide cells both constants were a median 2% above those of a method in VASP, whose static constant erred by about 25% against measured oxides. That one was 1.6 to 1.8 times too high for five of nine films with much La or Zr, and only 0.4 to 0.6 of the four highest measured constants, those of Nb₂O₅, SrTa₂O₆, LaLuO₃ and a bismuth borate.", "electronic_dielectric_constant": 4.3, "static_dielectric_constant": 25.9, "mean_born_charges_e": {"La": 4.46, "Nb": 5.49, "O": -2.43, "Ti": 4.46}}, "run_times": ["r²SCAN+rVV10 relaxation, perturbation theory with a field and Allen–Feldman sums in our DFT code (102 atoms): 644 s on 16 vCPUs (AMD EPYC)."]}